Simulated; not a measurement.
{"formula": "RbCu2P2S6", "space_group": "P-1", "property": "effective masses", "method": {"name": "r²SCAN+rVV10 without spin–orbit coupling or phonons, as the bare bands' conductivity masses, averaged over each edge's carriers at 300 K", "program": "The DFT code and BoltzTraP2 26.3.1", "known_error": "Our tests don't cover masses that fail their checks, or that are from a gap under 0.1 eV."}, "notes": ["Carrier masses, by BoltzTraP2 on the DFT code's bands in r²SCAN+rVV10 without spin–orbit coupling, whose gap is 0.06 eV. They are averaged over the carriers in all of a band edge's valleys at 300 K, with one relaxation time. The figures in these notes are only a guide, and aren't given as values.", "Values are capped at 50 mₑ. A heavier mass is only rough, and the interpolation's noise can make it far too light.", "The remaining notes are on the crystal's structure and ground state.", "r²SCAN+rVV10 can choose the wrong magnetic order, or give one to a crystal that really has none."], "caution": "Some of these results are doubtful; see the notes after them.", "values": {"electron_mass_mₑ": null, "hole_mass_mₑ": null}, "structure": {"cell": {"a": 6.253, "b": 6.764, "c": 7.877, "alpha": 74.46, "beta": 66.03, "gamma": 63.06}, "sites": [["Rb", "1a", 0, 0, 0], ["Cu", "2i", 0.2897, 0.2131, 0.4153], ["P", "2i", 0.3607, 0.6476, 0.4442], ["S", "2i", 0.0421, 0.7555, 0.6629], ["S", "2i", 0.3328, 0.5418, 0.2425], ["S", "2i", 0.4378, 0.1471, 0.6594]], "relaxed_in": "r²SCAN+rVV10", "starting_structure": "a calculated one from the Alexandria database"}, "ground_state": {"method": "r²SCAN+rVV10", "program": "dft", "energy_above_hull_meV_per_atom": 88, "magnetic_order": "antiferromagnetic"}, "notes_on_the_results": {"notes": ["Electrons: 0.94 mₑ at 8° from b, 2.26 at 19° from a and 29.0 normal to the ab plane, with a harmonic mean of 1.94. Their density-of-states mass, with all bands and valleys, is 2.72 mₑ. At the edge's own wavevector, the next band of its spin lies 2.42 eV higher. Among the states within 0.1 eV of the edge, that vertical distance falls to about 2.10 eV.", "Holes: 1.20 mₑ at 5° from b, 2.79 at 20° from the normal to the bc plane and 100 normal to the ab plane, with a harmonic mean of 2.49. Their density-of-states mass, with all bands and valleys, is 3.44 mₑ. At the edge's own wavevector, the next band of its spin lies 0.42 eV lower. Among the states within 0.1 eV of the edge, that vertical distance falls to about 0.22 eV.", "The magnetic cell is twice as large as the crystal's primitive cell. That folds the bands, so the next band can be the same one, brought from another wavevector.", "With a gap under 0.1 eV the masses are unsure, since a slight error in the levels could close it, or change a light mass greatly.", "The remaining notes are on the crystal's structure and ground state.", "DFT often gives a metal weak moments that the real one lacks, so this one's may not be real.", "In r²SCAN+rVV10, a gap as narrow as this crystal's is often half the real one, or less."]}, "run_times": {"this_property": ["r²SCAN+rVV10 single point with band energies, 5 runs (22 atoms, 192 k-points, spin-polarised): from 69 s (bands at 61 k-points) to 2.8 min (bands at 273 k-points) on 16 vCPUs (Intel Xeon), summing to 11 min.", "BoltzTraP2, band interpolation and Boltzmann transport (22 atoms, 8 bands, 584 irreducible k-points): 5 s on 4 vCPUs (AMD EPYC).", "Together these used 3.1 vCPU-hours."]}}